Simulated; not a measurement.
{"formula": "CdIr2S4", "space_group": "Fd-3m", "property": "orbital make-up of the electronic states", "method": {"name": "r²SCAN, with Löwdin's projections of the states", "program": "our DFT code", "known_error": "In our tests on 61 crystals, our DFT code and VASP agreed within 0.05 eV on a centre and 1 point on a share nine times in ten, but another choice of orbitals often changes a share by 10 to 60% of itself, and typically moves a centre by 0.1 eV, or by 0.3 for an early metal's d and 0.7 for a metal's p."}, "notes": ["Our DFT code projects the states on free atoms' orbitals, made orthogonal by Löwdin's method, and our own script averages over energy, so counts and shares are approximate.", "A shell's centre is the mean energy of the middle 80% of its filled states, over all its element's atoms, and its marks are the means around their 10% and 90% points. Its count includes its share of the bonds, so a formally empty shell has one too.", "In our tests against measurement (in arXiv:1505.05245 and arXiv:2007.11150), r²SCAN put the d states of Zn and Cd 1.6 to 3.2 eV too high.", "Energies are from the valence-band top, and states are counted down to −12 eV, or −17 for Cd 4d and S 3p. A shell may have gaps between its marks, so its centre is a mean and needn't be a level. Weight in a distant band can pull a mark far out, and the centre too.", "The shares of the highest filled and the lowest empty state are means over any states that are degenerate with them. Those within 0.3 eV can differ, since a flatter band nearby can outweigh that state.", "The rest of the states lies in shells that aren't named, such as most elements' outer s, or in no orbital, as between the atoms. Most metals' empty p shells aren't projected on, so their neighbours' counts and shares take in part of that weight.", "These states are calculated without spin–orbit coupling, which would split Ir 5d.", "The remaining notes are on the crystal's structure and ground state.", "The gap in r²SCAN is typically 20 to 30% too narrow, by our tests."], "structure": {"origin_choice": 2, "cell": {"a": 10.231}, "sites": [["Cd", "8a", 0.125, 0.125, 0.125], ["Ir", "16d", 0.5, 0.5, 0.5], ["S", "32e", 0.2685, 0.2685, 0.2685]], "relaxed_in": "r²SCAN", "starting_structure": "a calculated one from the Open Quantum Materials Database"}, "values": {"filled_shells": {"Cd 4d": {"electrons_per_atom": 10.0, "centre_eV": -8.65, "lower_mark_eV": -8.8, "upper_mark_eV": -8.0}, "Ir 5d": {"electrons_per_atom": 7.6, "centre_eV": -2.58, "lower_mark_eV": -5.7, "upper_mark_eV": -0.6}, "S 3p": {"electrons_per_atom": 4.6, "centre_eV": -4.02, "lower_mark_eV": -6.6, "upper_mark_eV": -0.9}}, "shares_within_0.3_eV_of_the_valence_band_top_percent": {"Ir 5d": 54, "S 3p": 42, "Cd 4d": 1, "the rest": 3}, "shares_within_0.3_eV_of_the_conduction_band_bottom_percent": {"Ir 5d": 46, "S 3p": 21, "the rest": 33}, "shares_of_the_highest_filled_state_percent": {"Ir 5d": 56, "S 3p": 41, "Cd 4d": 1, "the rest": 3}, "shares_of_the_lowest_empty_state_percent": {"Ir 5d": 47, "S 3p": 17, "the rest": 35}}, "ground_state": {"method": "r²SCAN", "program": "our DFT code", "energy_above_hull_meV_per_atom": 0, "magnetic_order": "none"}, "run_times": {"this_property": ["Our DFT code, r²SCAN single point with density of states (14 atoms, 5×5×5 k-mesh, 10×10×10 k-mesh for the density of states): 16 s on 16 vCPUs (Intel Xeon)."]}}